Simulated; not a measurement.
{"formula": "Pd2Au5Zn5", "space_group": "C2/m", "property": "orbital make-up of the electronic states", "method": {"name": "r²SCAN, with Löwdin's projections of the states", "program": "our DFT code", "known_error": "In our tests on 61 crystals, our DFT code and VASP agreed within 0.05 eV on a centre and 1 point on a share nine times in ten, but another choice of orbitals often changes a share by 10 to 60% of itself, and typically moves a centre by 0.1 eV, or by 0.3 for an early metal's d and 0.7 for a metal's p."}, "notes": ["Our DFT code projects the states on free atoms' orbitals, made orthogonal by Löwdin's method, and our own script averages over energy, so counts and shares are approximate.", "A shell's centre is the mean energy of the middle 80% of its filled states, over all its element's atoms, and its marks are the means around their 10% and 90% points. Its count includes its share of the bonds, so a formally empty shell has one too.", "In our tests against measurement (in arXiv:1505.05245 and arXiv:2007.11150), r²SCAN put the d states of Zn and Cd 1.6 to 3.2 eV too high.", "Energies are from the Fermi level, and states are counted down to −12 eV, or −17 for Zn 3d. A shell may have gaps between its marks, so its centre is a mean and needn't be a level. Weight in a distant band can pull a mark far out, and the centre too.", "Densities of states are of both spins, and are converged to about 5%, except beside narrow peaks and in dips. Those at the Fermi level are averaged over about 0.1 eV, so beside a steep edge they take in its tail.", "These states are calculated without spin–orbit coupling, which would split Au 5d."], "caution": "Some of these results are doubtful; see the notes after them.", "structure": {"cell": {"a": 12.52, "b": 3.884, "c": 8.945, "beta": 120.27}, "sites": [["Pd", "4i", 0.3326, 0, 0.9869], ["Au", "2a", 0, 0, 0], ["Au", "4i", 0.0694, 0, 0.7417], ["Au", "4i", 0.1826, 0, 0.5356], ["Zn", "2d", 0, 0.5, 0.5], ["Zn", "4i", 0.2573, 0, 0.2258], ["Zn", "4i", 0.421, 0, 0.7564]], "relaxed_in": "r²SCAN", "starting_structure": "a calculated one from the Alexandria database"}, "values": {"filled_shells": {"Pd 4d": {"electrons_per_atom": 9.5, "centre_eV": -2.97, "lower_mark_eV": -5.5, "upper_mark_eV": -1.7}, "Au 5d": {"electrons_per_atom": 9.8, "centre_eV": -5.0, "lower_mark_eV": -6.9, "upper_mark_eV": -3.1}, "Zn 3d": {"electrons_per_atom": 10.0, "centre_eV": -7.73, "lower_mark_eV": -8.2, "upper_mark_eV": -6.8}}, "states_at_the_fermi_level_per_eV_per_atom": 0.29, "mean_states_per_eV_per_atom_in_ranges_from_the_fermi_level": {"−1.5 to 0 eV": 0.29, "−0.3 to 0 eV": 0.29, "0 to 0.3 eV": 0.3, "0 to 1.5 eV": 0.27}, "shares_at_the_fermi_level_percent": {"Pd 4d": 14, "Au 5d": 11, "Zn 3d": 1, "the rest": 74}, "states_at_the_fermi_level_per_eV_per_atom_of_its_element": {"Pd 4d": 0.25, "Au 5d": 0.079, "Zn 3d": 0.006}}, "ground_state": {"method": "r²SCAN", "program": "our DFT code", "energy_above_hull_meV_per_atom": 43, "magnetic_order": "none"}, "notes_on_the_results": {"notes": ["Within 1.5 eV of the Fermi level the density of states, per eV and atom and averaged over about 0.1 eV, is highest (0.40) at the lower end of that range. Within 1.5 eV of the Fermi level it is lowest (0.23) at −0.70 eV.", "The rest of the states lies in shells that aren't named, such as most elements' outer s, or in no orbital, as between the atoms. At the Fermi level it is so large that the named shells are a poor description. Most metals' empty p shells aren't projected on, so their neighbours' counts and shares take in part of that weight."]}, "run_times": {"this_property": ["Our DFT code, r²SCAN single point with density of states (12 atoms, 10×10×10 k-mesh, 19×19×19 k-mesh for the density of states): 3.8 min on 16 vCPUs (AMD EPYC)."]}}